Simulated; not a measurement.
{"formula": "CoNi2AuN", "space_group": "P4/mmm", "property": "electric field gradients and quadrupole couplings", "method": {"name": "r²SCAN", "program": "our DFT code", "known_error": "These runs use our DFT code's usual PAW data, as the ground state did."}, "notes": ["The gradients are for atoms at rest. Vzz is the tensor's principal value of largest size. A coupling is the size of eQVzz/h, for the isotope's tabulated quadrupole moment Q (Stone, IAEA, INDC(NDS)-0833, 2021).", "Spin–orbit coupling is left out, which can move the gradients at and beside Au. In our tests it moved some heavy elements' by next to nothing, and Bi's in Bi₂Se₃ by over half.", "The gradients are those of the magnetic state, whose order, uneven filling of the orbitals or slight distortion can give a site a gradient or an asymmetry that the structure's symmetry forbids. Where it makes a site's atoms differ, the largest is given. An NQR line leaves out the hyperfine field of that order, which would split it.", "The remaining notes are on the crystal's structure and ground state.", "r²SCAN can give a metal moments that are too large, or that the real one lacks, and can choose the wrong order."], "caution": "Some of these results are doubtful; see the notes after them.", "structure": {"cell": {"a": 3.853, "c": 3.751}, "sites": [["Co", "1a", 0, 0, 0], ["Ni", "2e", 0, 0.5, 0.5], ["Au", "1c", 0.5, 0.5, 0], ["N", "1b", 0, 0, 0.5]], "relaxed_in": "r²SCAN", "starting_structure": "a calculated one from the Alexandria database"}, "values": {"sites": {"Co": {"Vzz_1e21_V_per_m2": -5.84, "asymmetry": 0.0, "isotope": "59Co", "quadrupole_coupling_size_MHz": 59.3, "highest_NQR_line_MHz": 12.7}, "Ni": {"Vzz_1e21_V_per_m2": 5.09, "asymmetry": 0.56, "isotope": "61Ni", "quadrupole_coupling_size_MHz": 19.9, "highest_NQR_line_MHz": 10.5}, "Au": {"Vzz_1e21_V_per_m2": -5.0, "asymmetry": 0.0, "Vzz_axis": "along c", "isotope": "197Au", "quadrupole_coupling_size_MHz": 66.1, "highest_NQR_line_MHz": 33.1}, "N": {"Vzz_1e21_V_per_m2": -1.3, "asymmetry": 0.0, "isotope": "14N", "quadrupole_coupling_size_MHz": 0.643, "highest_NQR_line_MHz": 0.482}}}, "ground_state": {"method": "r²SCAN", "program": "our DFT code", "energy_above_hull_meV_per_atom": 10, "magnetic_order": "ferromagnetic"}, "notes_on_the_results": {"notes": ["The gradient at Au is less sure than the known error says. Those of linear gold(I) were 11 to 38% too small, and those of square-planar gold(III) up to 1.9 mm/s off, most of all where the measured one is near zero.", "The gradient at Ni is less sure than the known error says. In our repeats of gradients over 0.3 × 10²¹ V/m² that passed our other checks, our DFT code's and VASP's sizes differed by over a quarter at 17 of 48 sites of Ni, against 4% of the sites of most other elements.", "At Co, Ni and N, a coarser mesh of k-points may change the gradient by up to a quarter, or by 0.04 × 10²¹ V/m² where it is small."]}, "run_times": {"this_property": ["Our DFT code, r²SCAN single point with electric field gradients (5 atoms, 6,750 k-points, spin-polarised): 2.1 min on 4 vCPUs (Intel Xeon).", "Our DFT code, r²SCAN single point with electric field gradients on a coarser k-mesh as a check (5 atoms, 3,380 k-points, spin-polarised): 2.2 min on 4 vCPUs (Intel Xeon).", "Together these used 17 vCPU-minutes."]}}